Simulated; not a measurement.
{"formula": "AuSiF6", "space_group": "P-1", "property": "infrared spectrum", "method": {"name": "r²SCAN, from the harmonic vibrations at Γ and the Born charges, with those charges from Berry phases, and with the electronic permittivity in HSE06", "program": "dft", "known_error": "In our tests of r²SCAN on 200 measured infrared and Raman lines of 41 crystals, half of the frequencies were within 1.6% and nine in ten within 7%, soft ones worst, but no intensity was compared with a measurement; none of those tests was on a magnet."}, "notes": ["In our tests HSE06's electronic permittivity was 5% below the measured one in MnO, and 7 to 25% below PBEsol+U's in four oxides.", "By symmetry, the optical modes are 9Ag, seen in Raman spectra alone; and 12Au, seen in infrared spectra alone.", "Only a few kinds of bond are examined in naming a mode's motion, so it may also stretch others.", "The lines are at their harmonic, transverse frequencies. Stability away from Γ wasn't calculated. Intensities are areas, averaged over directions and for a mole of the formula as it's written. A relative one has the largest as 100, and is null where symmetry forbids the line. Only the main shares of the kinetic energy are given.", "The values leave out spin–orbit coupling.", "The remaining notes are on the crystal's structure and ground state.", "With spin–orbit coupling a gap in r²SCAN is usually too narrow, so it needn't be nearer the real one than the gap without.", "r²SCAN can choose the wrong magnetic order, or give one to a crystal that really has none."], "caution": "The crystal's structure or ground state is in some doubt; see the notes after the results.", "values": {"infrared_active_lines": 12, "strongest_line_cm-1": 595, "its_intensity_km_per_mol": 997, "total_intensity_km_per_mol": 3105, "highest_polar_longitudinal_frequency_cm-1": 923, "lines": [{"frequency_cm-1": 72, "symmetry": "Ag", "relative_intensity": null, "raman_active": true, "kinetic_energy": "F 100%", "motion": "turns SiF₆ groups"}, {"frequency_cm-1": 101, "symmetry": "Au", "relative_intensity": 3, "raman_active": false, "kinetic_energy": "F 48%, Au 42%", "motion": "shifts SiF₆ groups"}, {"frequency_cm-1": 139, "symmetry": "Ag", "relative_intensity": null, "raman_active": true, "kinetic_energy": "F 100%", "motion": "turns SiF₆ groups"}, {"frequency_cm-1": 155, "symmetry": "Au", "relative_intensity": 10, "raman_active": false, "kinetic_energy": "F 61%, Au 34%"}, {"frequency_cm-1": 186, "symmetry": "Au", "relative_intensity": 8, "raman_active": false, "kinetic_energy": "F 58%, Au 32%"}, {"frequency_cm-1": 210, "symmetry": "Ag", "relative_intensity": null, "raman_active": true, "kinetic_energy": "F 100%", "motion": "turns SiF₆ groups"}, {"frequency_cm-1": 238, "symmetry": "Au", "relative_intensity": 0, "raman_active": false, "kinetic_energy": "F 98%", "motion": "bends SiF₆ groups"}, {"frequency_cm-1": 274, "symmetry": "Au", "relative_intensity": 6, "raman_active": false, "kinetic_energy": "F 90%", "motion": "bends SiF₆ groups"}, {"frequency_cm-1": 352, "symmetry": "Au", "relative_intensity": 13, "raman_active": false, "kinetic_energy": "F 92%", "motion": "bends SiF₆ groups"}, {"frequency_cm-1": 357, "symmetry": "Ag", "relative_intensity": null, "raman_active": true, "kinetic_energy": "F 100%", "motion": "bends SiF₆ groups"}, {"frequency_cm-1": 402, "symmetry": "Ag", "relative_intensity": null, "raman_active": true, "kinetic_energy": "F 100%", "motion": "stretches Si–F antisymmetrically"}, {"frequency_cm-1": 406, "symmetry": "Ag", "relative_intensity": null, "raman_active": true, "kinetic_energy": "F 100%", "motion": "bends SiF₆ groups"}, {"frequency_cm-1": 423, "symmetry": "Ag", "relative_intensity": null, "raman_active": true, "kinetic_energy": "F 100%", "motion": "bends SiF₆ groups"}, {"frequency_cm-1": 442, "symmetry": "Au", "relative_intensity": 13, "raman_active": false, "kinetic_energy": "F 71%, Si 29%", "motion": "bends SiF₆ groups"}, {"frequency_cm-1": 484, "symmetry": "Au", "relative_intensity": 13, "raman_active": false, "kinetic_energy": "F 63%, Si 34%", "motion": "bends SiF₆ groups"}, {"frequency_cm-1": 511, "symmetry": "Au", "relative_intensity": 15, "raman_active": false, "kinetic_energy": "F 64%, Si 32%", "motion": "bends SiF₆ groups"}, {"frequency_cm-1": 520, "symmetry": "Ag", "relative_intensity": null, "raman_active": true, "kinetic_energy": "F 100%", "motion": "stretches Si–F antisymmetrically"}, {"frequency_cm-1": 595, "symmetry": "Au", "relative_intensity": 100, "raman_active": false, "kinetic_energy": "F 53%, Si 47%", "motion": "stretches Si–F antisymmetrically"}, {"frequency_cm-1": 603, "symmetry": "Au", "relative_intensity": 78, "raman_active": false, "kinetic_energy": "F 60%, Si 40%", "motion": "stretches Si–F antisymmetrically"}, {"frequency_cm-1": 687, "symmetry": "Ag", "relative_intensity": null, "raman_active": true, "kinetic_energy": "F 100%", "motion": "stretches Si–F symmetrically"}, {"frequency_cm-1": 854, "symmetry": "Au", "relative_intensity": 52, "raman_active": false, "kinetic_energy": "Si 58%, F 42%", "motion": "stretches Si–F antisymmetrically"}]}, "structure": {"cell": {"a": 4.813, "b": 5.432, "c": 5.123, "alpha": 66.88, "beta": 89.76, "gamma": 58.04}, "sites": [["Au", "1a", 0, 0, 0], ["Si", "1f", 0.5, 0, 0.5], ["F", "2i", 0.1296, 0.1753, 0.2501], ["F", "2i", 0.2623, 0.1602, 0.7162], ["F", "2i", 0.4837, 0.3345, 0.3256]], "relaxed_in": "r²SCAN", "starting_structure": "a guess, made by putting other elements into a known structure and scaling its cell"}, "ground_state": {"method": "r²SCAN", "program": "dft", "energy_above_hull_meV_per_atom": 54, "magnetic_order": "antiferromagnetic"}, "notes_on_the_results": {"notes": ["The Born charges, as means over directions and each element's atoms, are 2.33 for Au, 3.94 for Si and −1.04 for F. A line's dipole needn't follow from the mean Born charges, since their principal values run from 1.56 to 2.80 for Au, from 2.91 to 4.63 for Si and from −1.97 to −0.53 for F.", "The remaining notes are on the crystal's structure and ground state.", "The crystal's relaxation moved far from the starting structure.", "Without a U, the gap in r²SCAN of a compound with moments on an open d shell can be several times too narrow."]}, "run_times": {"this_property": ["r²SCAN finite-difference Γ-point phonons with their ground state (16 atoms, 90 k-points, spin-polarised): 6.0 min on 16 vCPUs (Intel Xeon).", "r²SCAN single point with Berry-phase polarisation, 25 runs (16 atoms, 144 k-points, spin-polarised): 18 to 45 s each on 16 vCPUs (Intel Xeon), summing to 13 min.", "HSE06 single point (16 atoms, 24 k-points, spin-polarised): 28 s on 16 vCPUs (Intel Xeon).", "HSE06 DFPT permittivity and Born charges with their ground state (16 atoms, 24 k-points, further k-points of its own for the field's response, spin-polarised): 13 min on 16 vCPUs (Intel Xeon).", "Together these used 8.5 vCPU-hours."]}}